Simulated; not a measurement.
{"formula": "Sm2CoScO6", "space_group": "P2_1/c", "property": "point defect", "of": {"defect": "Mg on Sm's site"}, "method": {"name": "HSE06 supercell at one k-point, with the atoms held where r²SCAN left them after a search in PBEsol, and corrected for its size", "program": "VASP 6.6.1, with our DFT code for the band gap and the permittivities, and pydefect 0.10.1 for the correction", "known_error": "Only two deep acceptors' levels were checked, which were 0.06 and 0.13 eV deeper than measured; it binds localised holes less deeply than our study in r²SCAN, by up to 2 eV in the widest gaps."}, "notes": ["Charges from +1 to −1 were calculated, in a supercell of 80 atoms whose images lie 10.8 Å apart. There, at one mean-value k-point, away from Γ, VASP relaxed ten defect structures with PBEsol, and then, with r²SCAN, the best at each charge that the defect held. A relaxation stops, often at its first step in the second functional, once it is predicted to gain under 4 meV more in the first or 8 meV in the second, and that gain is counted. One that runs out of steps may have up to 50 meV left. The size correction (after Kumagai and Oba) uses a static permittivity of 17.7 to 19.8 by axis.", "Only the nearest neighbours are listed, so longer bonds may be left out. The host's Co may turn high-spin beside a defect, which wasn't sought, so lower states may have been missed.", "HSE06 may make the gap of a non-magnetic compound of Co far too wide, as it does pyrite's by over 1 eV, so levels may lie nearer one edge or both than is given.", "The remaining notes are on the crystal's structure and ground state.", "Sm is calculated as trivalent, with its 4f electrons held in the core, so their moment and levels are left out. Its PAW file is pslibrary's, regenerated with an added f projector that was set by agreement with VASP.", "Sm's empty 4f level may really lie below the conduction band, and narrow the gap.", "The gap in r²SCAN is usually too narrow, unless a real 4f level lies inside it."], "values": {"host_band_gap_eV": 4.3, "stable_charges": [0, -1], "further_charges_may_be_stable": true, "transition_levels": [{"charges": "0/-1", "above_valence_band_eV": 1.0, "below_conduction_band_eV": 3.31}]}, "structure": {"cell": {"a": 5.378, "b": 5.567, "c": 9.348, "beta": 124.58}, "sites": [["Sm", "4e", 0.2346, 0.0569, 0.7495], ["Co", "2a", 0, 0, 0], ["Sc", "2d", 0.5, 0, 0.5], ["O", "4e", 0.143, 0.2135, 0.4504], ["O", "4e", 0.2396, 0.6965, 0.4523], ["O", "4e", 0.3322, 0.0264, 0.2398]], "relaxed_in": "r²SCAN", "starting_structure": "a calculated one from the Alexandria database"}, "ground_state": {"method": "r²SCAN", "program": "our DFT code", "energy_above_hull_meV_per_atom": 9, "magnetic_order_without_4f_moments": "none"}, "notes_on_the_results": {"notes": ["VASP then ran HSE06 on three of the defect's structures and on the perfect cell, with the atoms held. Those are the states that were stable in r²SCAN or might become so, and the hybrid hasn't tested any other charge. The valence-band top is the perfect cell's highest level, moved by r²SCAN's step from its k-point to the true top, and the gap of 4.3 eV is HSE06's by our DFT code. The 4f electrons of Sm are held in the core, so any band edge, level or trapping that they would bring is left out.", "As the Fermi level rises through the gap, the defect's charge goes from 0 to −1. (0/−1) lies 1.00 eV above the valence-band top and 3.31 eV below the conduction-band bottom. No positive state was found to be stable in the gap (but no starting structure put a second hole into the first one's distortion).", "Counting from the valence-band top, the study from r²SCAN's energies, in the same gap, has (0/−1) at 0.67 eV. That study's energy at a charge of 0 isn't plain r²SCAN's, whose self-interaction tends to spread a carrier. The trapped hole's energy is taken from its orbital, as calculated in the same structure without that carrier.", "At a charge of −1, it has 6 O at 2.06 to 2.83 Å, where Sm had 8 O at 2.32 to 2.72 Å (of which 2 O are now 2.86 to 2.90 Å away). At a charge of 0, with one unpaired electron and 88% of the atoms' spin on one Co, it has 5 O at 2.04 to 2.78 Å, where Sm had 8 O at 2.32 to 2.72 Å (of which 3 O are now 2.84 to 2.97 Å away), and lies 0.3 Å off the site.", "With self-interaction taken out, the study in r²SCAN traps a hole 0.67 eV from the valence-band top, at a charge of 0. Methods can differ by half an eV or more on such a carrier, even on one structure."]}, "run_times": {"this_property": ["Our DFT code, r²SCAN single point (20 atoms, 36 k-points): 12 s on 4 vCPUs (Intel Xeon).", "Our DFT code, HSE06 single point with band energies (20 atoms, 54 k-points, bands at 3 k-points): 1.9 min on 16 vCPUs (AMD EPYC).", "Our DFT code, r²SCAN single point with band energies (20 atoms, 90 k-points, bands at 4 k-points): 24 s on 4 vCPUs (Intel Xeon).", "Our DFT code, r²SCAN DFPT Γ-point phonons, permittivity and Born charges with their ground state (20 atoms, 72 k-points, 288-point k-mesh for the field's response in a reduced basis): 17 min on 16 vCPUs (Intel Xeon).", "pydefect, finite-size charge corrections, 20 runs: 2 to 3 s each on 4 vCPUs (AMD EPYC), summing to 48 s.", "Its runs, timed or not, include those on the perfect crystal, and the semilocal search for the defect's structures."]}}